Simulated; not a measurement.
{"formula": "SrAg2GeF8", "space_group": "P2/m", "property": "surface energy and band edges", "of": {"face": "(0 0 1)", "terminations": ["3 F, with SrGe at 1.06 Å beneath it as cut", "F, with 2 Ag at 1.44 Å beneath it as cut"]}, "method": {"name": "r²SCAN on a slab, with HSE06 for the band edges that are marked so", "program": "dft", "known_error": "In our tests on ten faces, ionisation energies were on average 0.4 eV off in HSE06 and 0.8 in r²SCAN, and up to 1.1 and 1.7 too low (MgO), and seven faces' affinities 0.3 and 0.4 eV off on average, and up to 0.9 and 1.2; the surface energy is untested."}, "notes": ["The band edges are the crystal's own, and leave out the face's states in the gap, which either side may hold.", "The cut breaks 12.7 Ag–F (2.48 to 2.57 Å) and 6.3 Sr–F (2.44 to 2.69 Å) bonds per nm², for the two new faces together.", "The slab's two sides differ, so its energy and stress are their means, and any pair of numbers is in the order of the terminations.", "The slab is bare and stoichiometric. A learned potential (PET-OMat) chose its cut and starting positions, from which r²SCAN relaxed it, with its middle held. A reconstruction may have been missed.", "The remaining notes are on the crystal's structure and ground state.", "r²SCAN puts Cu's and Ag's filled d levels too high, so such a compound's gap is typically 1 to 2 eV too narrow, and can close."], "caution": "Some of these results are doubtful; see the notes after them.", "structure": {"cell": {"a": 4.37, "b": 7.218, "c": 5.602, "beta": 96.47}, "sites": [["Ag", "2i", 0, 0.2575, 0], ["Sr", "1g", 0.5, 0, 0.5], ["Ge", "1h", 0.5, 0.5, 0.5], ["F", "2m", -0.0013, 0, 0.2587], ["F", "2n", 0.1477, 0.5, 0.3045], ["F", "4o", 0.3754, 0.3146, 0.6866]], "relaxed_in": "r²SCAN", "starting_structure": "a calculated one from the Alexandria database", "slab": {"atoms": 36, "thickness_A": 16.7, "surface_cell": {"a": 4.37, "b": 7.22, "gamma": 90.0}}}, "values": {"mean_surface_energy_J_per_m2": 0.51, "ionisation_energy_eV": [6.38, 5.24], "electron_affinity_eV": [4.19, 3.05], "ionisation_energy_hse06_eV": [7.5, 6.17], "electron_affinity_hse06_eV": [3.8, 2.47], "empty_surface_states_below_conduction_bottom_eV": 0.57, "mean_tensile_surface_stress_averaged_over_directions_N_per_m": -0.1, "outer_atoms_move_out_from_slab_middle_A": [{"F": -0.25}, {"F": -1.25}]}, "ground_state": {"method": "r²SCAN", "program": "dft", "energy_above_hull_meV_per_atom": 69, "magnetic_order": "none"}, "notes_on_the_results": {"notes": ["Relaxing moves F atoms by up to 1.9 Å, so the values are of a face that has rearranged, and may no longer end as it was cut.", "Relaxed in a learned potential, the crystal itself gains a little by distorting, which may have lowered this surface energy by up to 0.03 J/m².", "Another cut of this face gives 0.46 J/m²."]}, "run_times": {"this_property": ["The learned potential PET-OMat, first guess at the structure, which DFT may not use (12 atoms): 17 s on 4 vCPUs (Intel Xeon).", "The learned potential PET-OMat, screening and relaxations of candidate slabs, 4 runs (at most 128 atoms): from 2.1 min (1 face) to 9.3 min (14 faces) on 16 vCPUs, summing to 18 min.", "r²SCAN relaxation in a fixed cell, 8 runs (cell with vacuum): from 21 s (24 atoms, 12 k-points, 9 steps) to 3.1 min (120 atoms, 4 k-points, 14 steps) on 16 vCPUs (AMD EPYC), summing to 7.8 min.", "r²SCAN single point, 8 runs (cell with vacuum): from 12 s (48 atoms, 9 k-points) to 58 s (120 atoms, 6 k-points) on 16 vCPUs, summing to 3.3 min.", "r²SCAN single point, 8 runs: from 8 s (12 atoms, 72 k-points) to 35 s (24 atoms, 15 k-points, cell with vacuum) on 4 vCPUs (AMD EPYC), summing to 2.6 min.", "r²SCAN single point with band energies, 4 runs (cell with vacuum): from 36 s (36 atoms, 15 k-points, bands at 26 k-points) to 2.8 min (120 atoms, 6 k-points, bands at 17 k-points) on 16 vCPUs (AMD EPYC), summing to 5.1 min.", "r²SCAN single point with band energies, 2 runs (12 atoms, bands at 1 k-point): 10 s (48 k-points) and 10 s (40 k-points) on 4 vCPUs (AMD EPYC).", "HSE06 single point, 4 runs: from 10 s (12 atoms, 48 k-points) to 63 s (48 atoms, 4 k-points, cell with vacuum) on 16 vCPUs (AMD EPYC), summing to 2.5 min.", "Together these used 9.9 vCPU-hours.", "These runs were for 4 cuts of its faces together."]}}